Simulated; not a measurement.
{"material": "amorphous Ti₀.₇Ca₀.₃O₁.₇ on Si₃Ge", "family": "amorphous insulators on silicon, germanium and other cubic channels", "design": {"channel": "Si3Ge", "host": "Ti", "guest": "Ca", "share": 0.3, "nitrogen": 0}, "what": "one cell of amorphous Ti₀.₇Ca₀.₃O₁.₇", "formula": "Ca12Ti28O68", "method": "Quenched from the melt with the learned potential PET-MAD, which also gave the vibrations, and relaxed with its cell in r²SCAN (our DFT code). The gap with vibrations is from one snapshot, so its difference from the gap at rest is noisy. A gap is at Γ. It passes over one filled level for every 20 anions, and up to as many empty ones that are spread over fewer than ten atoms. The number of empty levels that are passed over is 2 in r²SCAN, 2 in HSE06, and in dielectric-dependent PBE0 2 at rest and 3 in the snapshot. So those four gaps may not all end on the same level. With 2 empty levels passed over in each, and the same filled ones, the gaps would be 3.60, 4.78, 5.44 and 4.99 eV. Our DFT code is version 0.2.0, and VASP is version 6.6.1, in our patched build r10. PET-MAD gives forces in two ways, as the gradient of its energy and by a quicker direct prediction, which needn't agree with it. This cell was quenched with the gradient, and the glasses in the method's own check against measurements with the direct forces. The optical permittivity is from r²SCAN in VASP.", "check_against_measurements": {"summary": "This method failed its check, against internal photoemission from one group on 12 channels and photoemission from seven groups on silicon. Between channels, a change in the insulator's conduction edge over the channel's valence edge was 0.68 eV off (root mean square), where 0.5 was allowed and predicting no change gives 0.70. A change of insulator was 0.69 eV off for electrons, against 0.64, and 0.87 for holes, against 0.92. Without silica, both were about twice as far off as predicting no change. Against internal photoemission, the conduction edges of insulators other than silica lay 0.5 eV too low on silicon, on average, and 0.5 eV too high on germanium. Barriers for holes were 0.7 eV too high on average, and Al₂O₃'s and HfO₂'s on silicon 0.9 to 2.3 eV too high. Nine of the alloy channels weren't compared, SiGe among them. The channel's gap, which the barrier for electrons subtracts, is unchecked, as are the density, the permittivity and the bonds.", "properties": {}}, "caveats": ["By our own rule, a cell is partly crystallised if its cations' strongest Bragg peak is over half a perfect crystal's. Glassy ones have 0.15 to 0.4 of it, and some lie between.", "The hybrid's gaps of these glasses can miss those of real films by about 2 eV either way. Silica's is 9.9 eV against a measured 8.9 (Afanas'ev and Stesmans, 2000)."], "quench_ps": 14.1, "partly_crystallised": false, "density_g_cm3": 3.249, "optical_permittivity_zz": 4.188, "gap_ev": {"r2scan": 3.598, "hse06": 4.78, "dielectric_dependent_pbe0": 5.443, "dielectric_dependent_pbe0_with_vibrations": 5.05}, "cations": {"Ca": {"anions_around": 6.667, "median_bond_angstrom": 2.423}, "Ti": {"anions_around": 5.393, "median_bond_angstrom": 1.917}}, "largest_force_left_ev_angstrom": 0.052, "structure_from_learned_potential": {"lattice_angstrom": [[11.505, 0.0, 0.0], [0.0, 11.505, 0.0], [0.0, 0.0, 11.505]], "sites_fractional": [["O", 0.9415, 0.065, 0.1746], ["O", 0.2796, 0.8152, 0.3361], ["Ca", 0.5717, 0.3735, 0.3791], ["O", 0.801, 0.8753, 0.2799], ["O", 0.3692, 0.5948, 0.7297], ["O", 0.5388, 0.4304, 0.7943], ["O", 0.6898, 0.4658, 0.965], ["O", 0.5304, 0.1778, 0.293], ["O", 0.2429, 0.8039, 0.8453], ["Ti", 0.0764, 0.3402, 0.9449], ["O", 0.8177, 0.1412, 0.3909], ["Ti", 0.353, 0.5945, 0.11], ["O", 0.3731, 0.7507, 0.0525], ["Ti", 0.6624, 0.3115, 0.8635], ["O", 0.2299, 0.0483, 0.238], ["Ti", 0.8536, 0.1465, 0.0775], ["O", 0.2091, 0.606, 0.0403], ["Ti", 0.5679, 0.21, 0.1381], ["Ti", 0.0327, 0.5718, 0.8408], ["O", 0.8626, 0.3048, 0.5523], ["O", 0.4497, 0.6918, 0.47], ["O", 0.8755, 0.0197, 0.9577], ["Ti", 0.1541, 0.3353, 0.6994], ["Ti", 0.5542, 0.453, 0.0481], ["Ti", 0.3606, 0.1434, 0.2906], ["Ca", 0.0898, 0.8832, 0.6324], ["O", 0.1961, 0.567, 0.4596], ["O", 0.7844, 0.7265, 0.4359], ["Ti", 0.8705, 0.4509, 0.6101], ["O", 0.0162, 0.7436, 0.505], ["Ti", 0.6801, 0.7614, 0.2796], ["Ti", 0.7447, 0.9573, 0.6106], ["Ti", 0.3524, 0.2759, 0.0024], ["Ca", 0.6872, 0.0423, 0.892], ["Ca", 0.9281, 0.8814, 0.1158], ["O", 0.4274, 0.8376, 0.7068], ["O", 0.3641, 0.0674, 0.435], ["O", 0.1194, 0.0054, 0.4731], ["O", 0.5341, 0.2868, 0.9861], ["Ca", 0.7006, 0.5633, 0.7831], ["O", 0.1507, 0.2241, 0.5717], ["O", 0.1455, 0.4474, 0.8309], ["Ti", 0.8648, 0.2754, 0.3382], ["Ca", 0.8316, 0.4612, 0.1055], ["O", 0.5831, 0.6893, 0.8854], ["O", 0.6793, 0.1006, 0.1166], ["O", 0.6973, 0.8969, 0.7532], ["Ca", 0.1607, 0.3718, 0.4308], ["Ca", 0.9617, 0.1243, 0.5434], ["O", 0.5029, 0.4832, 0.5445], ["Ti", 0.0763, 0.6092, 0.5564], ["O", 0.6186, 0.1952, 0.7676], ["O", 0.1464, 0.8479, 0.1107], ["Ti", 0.171, 0.9011, 0.2617], ["O", 0.6331, 0.6004, 0.3602], ["O", 0.4042, 0.1684, 0.1182], ["O", 0.9069, 0.5568, 0.7447], ["O", 0.2552, 0.7656, 0.5631], ["Ti", 0.3093, 0.6738, 0.4034], ["Ti", 0.9043, 0.8281, 0.4077], ["O", 0.7693, 0.4077, 0.3512], ["O", 0.3336, 0.1997, 0.8787], ["O", 0.7861, 0.1012, 0.6492], ["O", 0.1224, 0.6527, 0.7084], ["O", 0.598, 0.3711, 0.1777], ["O", 0.8446, 0.2792, 0.1763], ["Ti", 0.2337, 0.0872, 0.534], ["Ca", 0.4406, 0.8919, 0.5014], ["O", 0.7588, 0.3725, 0.7365], ["O", 0.7357, 0.5253, 0.5612], ["O", 0.1347, 0.0172, 0.9264], ["O", 0.6589, 0.7859, 0.1158], ["O", 0.0247, 0.8575, 0.299], ["Ti", 0.0128, 0.0819, 0.8696], ["O", 0.8819, 0.9312, 0.5235], ["Ca", 0.3148, 0.0002, 0.8474], ["Ca", 0.0996, 0.1884, 0.1831], ["O", 0.6241, 0.968, 0.5228], ["Ti", 0.2945, 0.7283, 0.7095], ["O", 0.9893, 0.2165, 0.0056], ["Ti", 0.5897, 0.6146, 0.5188], ["O", 0.1949, 0.3116, 0.0484], ["O", 0.6112, 0.2602, 0.5264], ["O", 0.8384, 0.6126, 0.2384], ["O", 0.9408, 0.5344, 0.4783], ["Ti", 0.1839, 0.752, 0.9882], ["O", 0.9778, 0.4664, 0.9674], ["O", 0.9991, 0.0263, 0.7257], ["Ti", 0.4315, 0.4558, 0.6883], ["O", 0.0383, 0.707, 0.9281], ["O", 0.3876, 0.4466, 0.0335], ["O", 0.289, 0.2709, 0.3196], ["O", 0.0212, 0.2796, 0.3429], ["Ti", 0.5362, 0.7654, 0.0203], ["O", 0.7613, 0.2293, 0.9472], ["O", 0.0742, 0.2411, 0.8067], ["Ca", 0.6726, 0.0299, 0.3309], ["O", 0.0634, 0.4351, 0.615], ["O", 0.5298, 0.898, 0.9207], ["Ti", 0.8047, 0.5623, 0.38], ["O", 0.5708, 0.8491, 0.3286], ["O", 0.3087, 0.3589, 0.6689], ["O", 0.263, 0.0066, 0.6592], ["Ti", 0.5653, 0.8063, 0.7754], ["O", 0.6124, 0.6991, 0.6538], ["O", 0.3344, 0.5895, 0.2671], ["Ti", 0.7119, 0.2445, 0.6321], ["O", 0.5249, 0.6016, 0.0998]]}, "structure_after_r2scan": {"lattice_angstrom": [[11.289, -0.167, -0.104], [-0.167, 12.005, 0.155], [-0.104, 0.155, 10.975]], "sites_fractional": [["O", 0.9099, 0.0629, 0.1907], ["O", 0.2957, 0.8096, 0.3224], ["Ca", 0.5774, 0.3831, 0.3663], ["O", 0.8099, 0.8736, 0.2835], ["O", 0.3874, 0.6081, 0.7354], ["O", 0.5389, 0.4439, 0.8105], ["O", 0.6983, 0.4594, 0.9635], ["O", 0.521, 0.187, 0.2868], ["O", 0.2329, 0.8296, 0.8219], ["Ti", 0.0526, 0.3416, 0.9662], ["O", 0.8171, 0.1126, 0.4434], ["Ti", 0.3439, 0.5907, 0.0843], ["O", 0.3676, 0.7425, 0.0287], ["Ti", 0.6489, 0.3152, 0.8544], ["O", 0.2323, 0.0375, 0.2245], ["Ti", 0.8206, 0.1461, 0.0941], ["O", 0.1997, 0.6047, 0.9933], ["Ti", 0.5674, 0.2149, 0.127], ["Ti", 0.0528, 0.5697, 0.865], ["O", 0.8805, 0.3007, 0.558], ["O", 0.4565, 0.6771, 0.4606], ["O", 0.852, 0.0365, 0.9602], ["Ti", 0.1677, 0.3292, 0.7233], ["Ti", 0.5468, 0.4544, 0.0216], ["Ti", 0.3557, 0.1407, 0.2863], ["Ca", 0.1065, 0.8874, 0.6277], ["O", 0.2055, 0.5623, 0.4636], ["O", 0.8005, 0.7155, 0.4288], ["Ti", 0.8888, 0.4468, 0.617], ["O", 0.0274, 0.7363, 0.5127], ["Ti", 0.6877, 0.7617, 0.2824], ["Ti", 0.7607, 0.9831, 0.5978], ["Ti", 0.3275, 0.2893, 0.997], ["Ca", 0.6672, 0.0477, 0.8775], ["Ca", 0.9263, 0.8957, 0.1098], ["O", 0.4474, 0.8283, 0.6903], ["O", 0.3756, 0.0526, 0.4236], ["O", 0.1255, 0.025, 0.4774], ["O", 0.5131, 0.2905, 0.9707], ["Ca", 0.724, 0.5647, 0.786], ["O", 0.1626, 0.2231, 0.5946], ["O", 0.147, 0.4323, 0.8539], ["Ti", 0.8329, 0.2549, 0.3779], ["Ca", 0.8228, 0.4243, 0.125], ["O", 0.6097, 0.6903, 0.8781], ["O", 0.6415, 0.083, 0.0982], ["O", 0.7149, 0.9057, 0.7401], ["Ca", 0.1389, 0.3683, 0.4384], ["Ca", 0.9845, 0.1277, 0.5683], ["O", 0.5186, 0.4807, 0.5458], ["Ti", 0.0896, 0.6046, 0.5671], ["O", 0.6067, 0.2068, 0.7474], ["O", 0.1484, 0.851, 0.0873], ["Ti", 0.1858, 0.8935, 0.245], ["O", 0.6454, 0.5987, 0.3461], ["O", 0.3866, 0.1813, 0.108], ["O", 0.9293, 0.5474, 0.7452], ["O", 0.2611, 0.7648, 0.5554], ["Ti", 0.3143, 0.6673, 0.3924], ["Ti", 0.9173, 0.8245, 0.4151], ["O", 0.7821, 0.4092, 0.3403], ["O", 0.2765, 0.2334, 0.8571], ["O", 0.8052, 0.1087, 0.688], ["O", 0.1491, 0.6359, 0.7217], ["O", 0.5872, 0.379, 0.1618], ["O", 0.7506, 0.2269, 0.2224], ["Ti", 0.2515, 0.1007, 0.5282], ["Ca", 0.4474, 0.8836, 0.4847], ["O", 0.7627, 0.369, 0.7339], ["O", 0.7516, 0.5228, 0.561], ["O", 0.0954, 0.0718, 0.9871], ["O", 0.6678, 0.7728, 0.1134], ["O", 0.0384, 0.8623, 0.2986], ["Ti", 0.9867, 0.0972, 0.8768], ["O", 0.8999, 0.9194, 0.5411], ["Ca", 0.2446, 0.0355, 0.8509], ["Ca", 0.0829, 0.1673, 0.1962], ["O", 0.6285, 0.9777, 0.5167], ["Ti", 0.3088, 0.7361, 0.7067], ["O", 0.9415, 0.2568, 0.0626], ["Ti", 0.6104, 0.6089, 0.5131], ["O", 0.1776, 0.3053, 0.0706], ["O", 0.6588, 0.2623, 0.4909], ["O", 0.8658, 0.5954, 0.2243], ["O", 0.959, 0.5257, 0.4768], ["Ti", 0.1851, 0.7577, 0.9664], ["O", 0.9762, 0.4748, 0.9847], ["O", 0.0456, 0.0235, 0.7533], ["Ti", 0.4347, 0.475, 0.6893], ["O", 0.0322, 0.7153, 0.9157], ["O", 0.3684, 0.4445, 0.0195], ["O", 0.2632, 0.2371, 0.3524], ["O", 0.9882, 0.2678, 0.3453], ["Ti", 0.5434, 0.7565, 0.0095], ["O", 0.7321, 0.233, 0.9598], ["O", 0.0289, 0.2499, 0.825], ["Ca", 0.6766, 0.03, 0.3161], ["O", 0.0739, 0.4254, 0.6274], ["O", 0.5463, 0.8838, 0.9113], ["Ti", 0.8229, 0.5576, 0.3693], ["O", 0.5776, 0.8463, 0.3268], ["O", 0.3107, 0.3826, 0.6645], ["O", 0.2863, 0.0177, 0.6564], ["Ti", 0.5908, 0.8052, 0.7616], ["O", 0.6363, 0.6973, 0.6439], ["O", 0.322, 0.5892, 0.2469], ["Ti", 0.729, 0.241, 0.6308], ["O", 0.5145, 0.5953, 0.0754]]}, "run_times": ["r²SCAN and HSE06 on the channel's crystal in our DFT code (8 atoms): 120 s on 16 vCPUs (Intel Xeon).", "melt and quench of the insulator on the channel with PET-MAD, 10 runs (223 atoms): 451 to 1,627 s each on 16 vCPUs (AMD EPYC, Intel Xeon).", "r²SCAN relaxation of the stack in our DFT code, 10 runs (223 atoms): 188 to 380 s each on 16 vCPUs (AMD EPYC, Intel Xeon).", "melt, quench and vibrations of the glass with PET-MAD, on its energy's gradient, 6 runs (108 atoms): 2,943 to 4,393 s each on 4 vCPUs (AMD EPYC).", "r²SCAN relaxation of the glass in our DFT code, 6 runs (108 atoms): 282 to 635 s each on 16 vCPUs (AMD EPYC, Intel Xeon).", "levels of the glass in our DFT code, once with HSE06 and twice with dielectric-dependent PBE0, 6 runs (108 atoms): 294 to 841 s each on 16 vCPUs (AMD EPYC, Intel Xeon)."]}